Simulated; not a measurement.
{"formula": "GeSe2", "space_group": "Fdd2", "property": "point defect", "of": {"defect": "Se vacancy", "site": ["Se", "16b", 0.0484, 0.0746, 0.2051]}, "method": {"name": "r²SCAN+rVV10 supercell at one k-point, searched from several starting structures in PBEsol, corrected for its size, and set against HSE06's band edges", "program": "VASP 6.6.1, with our DFT code for the band edges and the permittivity, and pydefect 0.10.1 for the correction", "known_error": "Seven anion vacancies' levels were 0.6 eV from measured ones on average; formation energies were 0.5 eV off for Schottky and Frenkel pairs, nearly all in halides, and a like calculation of neutral oxygen vacancies was 0.8 eV off."}, "notes": ["Charges from +2 to −2 were calculated, in a supercell of 54 atoms whose images lie 12.4 Å apart. There, at one mean-value k-point, away from Γ, VASP relaxed 15 defect structures with PBEsol, and then, with r²SCAN+rVV10, the best at each charge that the defect held. A relaxation stops, often at its first step in the second functional, once it is predicted to gain under 4 meV more in the first or 8 meV in the second, and that gain is counted. One that runs out of steps may have up to 50 meV left. The size correction (after Kumagai and Oba) uses a static permittivity of 6.5 to 9.6 by axis.", "The remaining notes are on the crystal's structure and ground state.", "The gap in r²SCAN+rVV10 is typically 20 to 30% too narrow, by our tests."], "caution": "Some of these results are doubtful; see the notes after them.", "structure": {"cell": {"a": 12.382, "b": 23.671, "c": 7.163}, "sites": [["Ge", "8a", 0, 0, 0], ["Ge", "16b", 0.1235, 0.1383, -0.0163], ["Se", "16b", 0.0484, 0.0746, 0.2051], ["Se", "16b", 0.0579, 0.1288, 0.6748], ["Se", "16b", 0.0866, 0.2306, 0.0891]], "relaxed_in": "r²SCAN+rVV10", "starting_structure": "a calculated one from the Materials Project"}, "values": {"host_band_gap_eV": 2.48, "stable_charges": [2, 0, -1, -2], "further_charges_may_be_stable": true, "transition_levels": [{"charges": "+2/0", "above_valence_band_eV": 0.49, "below_conduction_band_eV": 2.0}, {"charges": "0/-1", "above_valence_band_eV": 1.7, "below_conduction_band_eV": 0.78}, {"charges": "-1/-2", "above_valence_band_eV": 1.95, "below_conduction_band_eV": 0.54}], "formation_energy_with_fermi_level_at_valence_band_top_eV": {"+2": 0.18, "+1": 0.74, "0": 1.15, "-1": 2.85, "-2": 4.8}, "formation_energy_with_fermi_level_in_mid_gap_eV": 1.15, "growth_for_these_energies": {"favours_the_defect": "most", "chemical_potentials_from_elements_at_0_K_eV": {"Se": -0.39}, "in_equilibrium_with": ["solid GeSe from Alexandria"]}, "opposite_growth": {"chemical_potentials_from_elements_at_0_K_eV": {"Se": -0.05}, "in_equilibrium_with": ["solid Ge₄Se₉ from the Materials Project"], "adds_to_formation_energy_eV": 0.34}, "unpaired_electrons": {"+2": 0, "0": 0, "-1": 1, "-2": 0}, "capture_of_a_carrier": {"charge_before": -1, "captures": "hole", "zero_phonon_line_eV": 1.7, "relaxation_energy_eV": 0.56, "mean_phonon_energy_meV": 16, "huang_rhys_factor": null, "classical_barrier_to_nonradiative_capture_eV": 0.59, "emission_peak_if_radiative_eV": 1.15, "emission_width_at_300_K_eV": 0.41}}, "ground_state": {"method": "r²SCAN+rVV10", "program": "our DFT code", "energy_above_hull_meV_per_atom": 11, "magnetic_order": "none"}, "notes_on_the_results": {"notes": ["From another starting structure this defect rearranged the whole cell, so a lower form exists, its energies are upper limits, and its levels may be wrong.", "Aligned by the mean electrostatic potential, HSE06's valence-band top lies 0.34 eV below r²SCAN+rVV10's, and its conduction-band bottom 0.31 eV above r²SCAN+rVV10's, whose gap is 1.83 eV with the supercell's settings. Unless it is said below, a deep level stays put while those edges move, so its depth changes by that edge's shift.", "The level (+2/0) takes more than one electron at once, but there the charge +1 lies 0.08 eV higher, so near that a negative U isn't shown.", "At a charge of +2, one Se atom nearby moves 1.0 Å towards the site, and then has 2 Ge at 2.31 to 2.37 Å, while 2 other Se atoms move 0.6 Å. At a charge of 0, its 2 nearest Ge (at first 2.38 Å away) move about 0.35 Å inwards. At a charge of −1, with one unpaired electron and 56% of the atoms' spin on two Ge and one Se, its 2 nearest Ge (at first 2.38 Å away) move about 0.35 Å inwards. At a charge of −2, its 2 nearest Ge (at first 2.38 Å away) move about 0.45 Å inwards.", "At a charge of −1 the defect can capture a hole from the valence-band top, which frees 1.70 eV. The atoms then move, by 13.5 amu^½ Å in mass-weighted distance, and give 0.56 eV to phonons, so the emission peaks at 1.15 eV. Of that relaxation, 0.06 eV is the correction for the cell's size, mostly for the ions' polarisation beyond it. The motion and its forces are only those within the cell. By the forces that set off that motion, the phonons' mean energy is 16 meV, and so the Huang–Rhys factor is 35. That makes the band 0.22 eV wide at half its height in the cold, and 0.41 eV at 300 K. The two states' parabolas cross 0.59 eV up, which is the classical barrier to capture without light. Any error in HSE06's gap passes into these energies. Stiff modes rule the phonons' mean energy, and far softer ones the atoms' motion, so that Huang–Rhys factor can't be trusted. In our tests in GaN, this method's emission peaks were 0.15 to 0.9 eV too low.", "It didn't settle on every site, so a lower one may have been missed.", "With the Fermi level less than 0.08 eV below the conduction-band bottom its energy is below zero, so it would form until it had pushed the Fermi level back.", "Only the nearest neighbours are listed, so longer bonds may be left out. HSE06 often makes so wide a gap too narrow, by a few tenths of an eV or, in the widest, by over 2 eV, so levels may lie further from one edge or both than is given, and one just inside the true gap may be missed. The edges' error also passes into the formation energies of charged states, and of those with a shallow or localised carrier.", "The remaining notes are on the crystal's structure and ground state.", "The crystal lies 11 meV per atom above another structure of this formula, one from the Materials Project in space group I-42d."]}, "run_times": {"this_property": ["Our DFT code, r²SCAN single point, 2 runs (18 atoms): 23 s (21 k-points) and 60 s (81 k-points) on 4 vCPUs (Intel Xeon 6975P-C).", "Our DFT code, r²SCAN single point with band energies, 5 runs (18 atoms): from 23 s (21 k-points, bands at 10 k-points) to 1.7 min (63 k-points, bands at 4 k-points) on 4 vCPUs, summing to 4.9 min.", "Our DFT code, HSE06 single point with band energies (18 atoms, 21 k-points, bands at 3 k-points): 3.7 min on 16 vCPUs (AMD EPYC).", "Our DFT code, r²SCAN DFPT Γ-point phonons, permittivity and Born charges with their ground state (18 atoms, 32 k-points, further k-points of its own for the field's response): 9.2 min on 4 vCPUs (AMD EPYC).", "pydefect, finite-size charge corrections, 17 runs: 2 to 3 s each on 4 vCPUs, summing to 35 s.", "Its runs, timed or not, include those on the perfect crystal, and any on an element, but not those behind its hull of competing phases."]}}